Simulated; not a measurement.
{"step": "Mo(CH2CHCH2)Cp(CO)2* → MoCp(CO)2* + CH2CHCH2*", "covered_by": "(Cp)*, 2 in the cell, or 1.1 a nm²", "abbreviations": {"Cp": "cyclopentadienyl, C5H5"}, "face": "Mo(110)", "about": "Part of a network of reactions for the thermal atomic layer deposition of Mo on itself. The slab was cut from the crystal at rev-vdW-DF2's lattice (a = 3.149 Å), and is 6.7 Å thick, with its lowest 50% of atoms held. In rev-vdW-DF2's tests of this slab with Cl, CO and an adatom, a finer k-mesh than the energies' moved an energy of adsorption by up to 0.03 eV (1.5%), a wider cell (where the site was the same) by 0.02 eV (0.8%), and more held layers by 0.02 eV (0.9%), where the percentages are of those energies' mean size. ", "method": "Plane-wave PAW DFT in our DFT code. rev-vdW-DF2 made the structures and vibrations, from starts that learned potentials proposed, and r²SCAN+rVV10, optB88-vdW and RPBE are single points on those structures. optB88-vdW is close kin to rev-vdW-DF2, so their agreement shows little. RPBE has no dispersion, so it binds large fragments too weakly, to the slab and to each other. A star marks what is adsorbed. Energies are electronic, with no zero-point energy unless they say so. PET-MAD ran with D3 dispersion. The slab is Mo100, with its lowest 50 atoms held, in a cell of 1.75 nm² by 25 Å, with a dipole correction. Its k-mesh is 2×2 shifted for structures and 3×3 for energies, which are extrapolated from a Gaussian smearing of 0.2 eV. Each energy had a search for lower electronic states. rev-vdW-DF2's also tested for a magnet, and the other methods have spin only where it found one. In a bond or a structure the slab's atoms are marked (s) and the layer's (l), and z is from the slab's highest atom under the layer alone. Atoms count as bonded within 1.22 times the sum of their covalent radii plus 0.1 Å, and hollows of different stacking aren't told apart. Wavenumbers are with the slab held still, so by the reduced mass the stretch of a bond to one of its atoms is too low, by up to about half where that atom is much the lighter. The layer is held still too, so the stretch of a heavy atom's bond to one of its light atoms can be several times too low. The layer's copies are spectators, and whatever the equation names is added to them. Every structure has that same count, which stay whole on the slab but are arranged anew, and its energy is taken against the layer alone, as its own search arranged it, which needn't be the lowest way. What is added can squeeze the spectators into the rest of a small cell, which can cost more than on a wide face at this coverage. Only a metal atom that is added, bare or in a complex, may bond to spectators, and not if one of its ligands is their like. Any other bond to one counts as another species, and so as another step. Whether such a layer would form, or last at a process's temperature, isn't tested here. Each reactant and product is at its lowest found, in a cell of its own with the whole layer. But Mo(CH2CHCH2)Cp(CO)2* was sought by landing the free molecule, so a lower form may lie behind a barrier. A path may pass through such a form, and the values still count from the given one.", "the_layer_alone_in_rev-vdW-DF2": {"copies_by_their_bonds": {"C to 1 Mo; C to 2 Mo (×4)": 2}}, "search": "The learned potential PET-MAD began 32 scans, tried tops in 64 further arrangements of the spectators, and refined the lowest. DFT tried 2 of its lowest paths, and a lower one may exist. Moves between sites, of the spectators too, are taken to be faster than the step.", "known_errors": ["Against 15 barriers of small molecules on Ru, Rh, Ir and NiAl, derived from measurements (three are those of functionals that match molecular beams, one of them RPBE), the mean absolute error was 0.41 eV (46% of the mean size) in rev-vdW-DF2, 0.50 (55%) in r²SCAN+rVV10, 0.35 (39%) in optB88-vdW and 0.16 (18%) in RPBE. On average rev-vdW-DF2 put the 7 from the gas 0.56 eV (77%) too low, the 5 splittings on the surface 0.29 eV (31%) too low and the 3 recombinations 0.28 eV (22%) too high. In rev-vdW-DF2, 29 differences between them of over 0.2 eV (0.87 on average) were 58% off, and 86% had the right sign. So rev-vdW-DF2 missed our pass mark (0.2 eV and 25%, with differences under 50% off and 85% right in sign). RPBE met it. Trends between faces are barely tested. No measured case had a halogen, a precursor or a large ligand, or was on Mo or a silicide.", "In all 26 whole reactions that were checked against tabulated enthalpies (of metal halides, carbonyls and RuO₄), all four methods put the way from the gaseous precursor to the film too far uphill, by a mean 1.6 to 1.9 eV a molecule (47% to 57% of the mean size). Their spread doesn't show this error, and how it's shared among the steps is unknown.", "That check is of clean faces. Among spectators only two values were checked, water's binding among O on Ru and CO's barrier to burning among O on Rh (with 0.44 of a layer, against the measured 0.5), and the mean absolute error was 0.18 eV (20% of the mean size) in rev-vdW-DF2, 0.33 (37%) in r²SCAN+rVV10, 0.18 (21%) in optB88-vdW and 0.27 (30%) in RPBE. These are too few for a pass.", "A lower arrangement may exist. A fragment that is no step's reactant has seldom had such a start.", "Of 161 random states and tops on covered faces, a search twice as long from another seed found one lower by over 0.1 eV for 29 (18%), by 1.12 eV at most, and only a higher one for 25. It found one for 1 of the 2 that had none.", "In 14 random cases with no spin in the narrower cells, VASP's r²SCAN+rVV10 gave the saddles' heights over their two ends within 0.008 eV of this program's on average (1.0% of their mean size), and 0.04 eV at worst."], "outcome": "The top is a saddle that was converged on DFT's forces, with a negative curvature along its mode. DFT relaxations from its two sides gave the structures before and after it. Those could stop at 0.05 eV/Å, so either may be a shelf and no true minimum. The Mo–C distance is already 2.92 Å in the minimum before this saddle, which is past what counts as a bond. DFT also followed that first stretch, and its top lies 0.09 eV lower in rev-vdW-DF2, though that is no converged saddle.", "top_above_the_reactants_eV": {"covered": {"rev-vdW-DF2": 0.09, "r²SCAN+rVV10": 0.12, "optB88-vdW": 0.04, "RPBE": 0.03, "range": "0.09 eV, of values near zero (0.08 eV without RPBE)"}}, "top_above_the_free_molecule_eV": {"covered": {"rev-vdW-DF2": -5.04, "r²SCAN+rVV10": -5.58, "optB88-vdW": -4.79, "RPBE": -2.13, "range": "3.45 eV, 79% of their mean size (0.79 eV without RPBE)", "signs": "agree"}}, "entrance": "PET-MAD pressed the molecule through the layer onto the slab and lifted it off in several ways, and DFT relaxed only the highest point of the lowest one or two, with the height of its centre held and springs that keep its bonds from stretching far, which can raise it. A point whose layer then moved by over 0.8 Å is passed over, so the easiest way in may be lower. It lay 4.1 Å from the slab, and at -0.35 eV against the free molecule in rev-vdW-DF2. So no clear barrier over the gas was seen, but the potential may hide one further in.", "rates": {"about": "By transition-state theory, at kT/h over the highest in free energy of the top and the two sides, with no tunnelling, diffusion or count of equivalent paths. Where two fragments meet, a constant is per site, and is to be multiplied by both coverages. The adsorbate's atoms vibrate harmonically on a rigid slab, with imaginary modes and those under 50 cm⁻¹ raised to that, which understates the entropy of what is loosely bound. They leave out the layer's own vibrations and the entropy of its arrangements. The products apart have no energy here, so no rise to them is counted.", "°C": [200, 300, 400], "forward": {"rev-vdW-DF2_zero_point_change_to_the_top_eV": 0.0, "rev-vdW-DF2_prefactor_over_the_top_at_300_°C_per_s": "4.8e+12", "log10_rate_constant_per_s": {"rev-vdW-DF2": [11.7, 11.9, 12.0], "r²SCAN+rVV10": [11.3, 11.6, 11.7], "optB88-vdW": [12.2, 12.3, 12.4], "RPBE": [12.3, 12.4, 12.5], "range": [1.0, 0.8, 0.8], "range_without_RPBE": [0.9, 0.7, 0.7]}}, "from_the_gas": {"about": "Of an ideal gas that is trapped at every collision, and then either leaves or takes this step, on 15 sites a nm². It assumes a free way to where the path begins, which may be a ready hole in the layer, so the real chance may be orders of magnitude lower.", "collisions_per_site_and_s_at_10_Pa": [5000.0, 4600.0, 4200.0], "log10_chance_per_collision_if_the_way_in_is_free": {"rev-vdW-DF2": [0.0, 0.0, 0.0], "r²SCAN+rVV10": [0.0, 0.0, 0.0], "optB88-vdW": [0.0, 0.0, 0.0], "RPBE": [0.0, 0.0, 0.0], "range": [0.0, 0.0, 0.0], "range_without_RPBE": [0.0, 0.0, 0.0]}}}, "in_rev-vdW-DF2": {"apart": {"Mo(CH2CHCH2)Cp(CO)2*": "Mo to 4 Mo; C to 3 Mo (×3); H to 1 Mo; C to 1 Mo; C to 2 Mo; O to 1 Mo; O to 2 Mo"}, "along_the_path": {"before": {"eV_against_the_top_on_the_structures_mesh": -0.09, "parting_Mo1–C5_Å": 2.92, "bonded": "Mo to 4 Mo; C to 3 Mo (×3); H to 1 Mo (×2); C to 1 Mo; C to 2 Mo; O to 1 Mo; O to 2 Mo"}, "top": {"eV_against_the_top_on_the_structures_mesh": 0.0, "parting_Mo1–C5_Å": 3.3, "bonded": "Mo to 4 Mo; C to 2 Mo (×2); H to 1 Mo (×2); C to 1 Mo; C to 3 Mo (×2); O to 1 Mo; O to 2 Mo"}, "after": {"eV_against_the_top_on_the_structures_mesh": -0.12, "parting_Mo1–C5_Å": 3.52, "bonded": "Mo to 4 Mo; C to 2 Mo (×3); H to 1 Mo (×2); C to 3 Mo (×2); O to 1 Mo; O to 2 Mo"}}, "at_the_top": {"bonds_to_the_slab_Å": {"Mo1–Mo(s)": [2.56, 2.98, 3.15, 3.19], "C2–Mo(s)": [2.31, 2.33], "H3–Mo(s)": [2.08], "C5–Mo(s)": [2.41], "C7–Mo(s)": [2.32, 2.41], "H8–Mo(s)": [2.06], "C20–Mo(s)": [2.15, 2.27, 2.32], "O21–Mo(s)": [2.12], "C22–Mo(s)": [2.11, 2.29, 2.33], "O23–Mo(s)": [2.12, 2.43]}, "own_bonds_Å": {"C2–H3": 1.15, "C2–C5": 1.45, "C5–C7": 1.43, "C7–H8": 1.15, "Mo1–C10": 2.4, "Mo1–C12": 2.35, "C10–C12": 1.43, "Mo1–C14": 2.33, "C12–C14": 1.42, "Mo1–C16": 2.36, "C14–C16": 1.43, "Mo1–C18": 2.42, "C10–C18": 1.42, "C16–C18": 1.42, "Mo1–C20": 2.05, "C20–O21": 1.35, "Mo1–C22": 2.07, "C22–O23": 1.37}, "bader_charge_e": -2.79, "bader_charges_e": {"Mo1": 1.05, "C2": -0.39, "C5": -0.14, "C7": -0.34, "C10": -0.14, "C12": -0.11, "C14": -0.12, "C16": -0.12, "C18": -0.13, "C20": -0.23, "O21": -1.08, "C22": -0.28, "O23": -1.08}, "work_function_eV": {"the_layer_alone": 4.06, "with_it": 3.67}, "wavenumbers_cm-1": "40 63 78 99 114 131 158 162 196 213 230 273 286 313 317 331 336 345 357 366 416 419 431 459 513 558 563 581 591 695 716 779 803 810 822 825 881 898 937 955 997 1001 1003 1016 1048 1054 1071 1074 1112 1128 1160 1248 1302 1343 1351 1353 1379 1413 1419 2374 2413 2878 3041 3129 3132 3143 3149 3149 3155", "to_the_nearest_spectators_Å": ["O21–H(l) 2.52", "O23–H(l) 2.74"], "structure_Å": "Mo1 0.00 0.00 2.16; C2 -1.81 -4.11 1.76; H3 -2.82 -4.65 1.89; H4 -1.07 -4.77 2.26; C5 -1.82 -2.75 2.26; H6 -1.12 -2.51 3.06; C7 -2.90 -1.86 1.96; H8 -3.91 -2.42 1.88; H9 -2.99 -0.96 2.58; C10 0.37 -1.03 4.30; H11 0.62 -2.09 4.39; C12 1.32 0.02 4.11; H13 2.39 -0.09 4.02; C14 0.60 1.25 4.04; H15 1.02 2.23 3.86; C16 -0.79 0.95 4.18; H17 -1.60 1.68 4.15; C18 -0.93 -0.46 4.35; H19 -1.86 -0.99 4.51; C20 -0.85 1.71 1.40; O21 -1.21 2.95 1.78; C22 1.89 -0.28 1.36; O23 3.22 -0.25 1.68; Mo(s) -1.33 -1.73 0.14; Mo(s) -2.13 0.80 -0.08; Mo(s) 1.38 -1.76 -0.07; Mo(s) 0.65 0.96 -0.12; Mo(s) -3.11 -4.33 -0.14; Mo(s) -0.39 -4.35 -0.08; Mo(s) -4.07 -1.67 -0.04; Mo(s) -0.32 3.41 -0.08; Mo(s) 3.26 0.92 -0.09; Mo(s) 4.21 -1.63 -0.05; H(l) -1.83 5.23 2.66; H(l) 5.02 1.64 2.50"}}, "notes": ["The clean face's top is no saddle."], "doubts": ["Some of these results are doubtful; see the notes after them."], "notes_on_the_results": {"doubts": ["On PET-MAD 6 of 56 starts of Mo(CH2CHCH2)Cp(CO)2* broke up, so it may split where it reaches the slab, as most of those starts put it in a ready hole in the layer. Its state is only the lowest that stayed whole.", "On PET-MAD 19 of 112 starts of Mo(CH2CHCH2)Cp(CO)2* on the clean face broke up, so it may split as it lands. Its state is only the lowest that stayed whole.", "On a rigid slab the saddle has no imaginary mode, so its lowest one is left out of the rates."]}, "run_times": ["a search for a fragment's layers with the learned potential PET-MAD (190 atoms): 2,971 s on 16 vCPUs (AMD EPYC).", "anneals by molecular dynamics, and relaxations with a learned potential, and not DFT (120 atoms): 97 s on one shared H100.", "relaxations with a learned potential, and not DFT (120 atoms): 1 s on one shared H100.", "rev-vdW-DF2 relaxation of a slab in our DFT code, 4 runs (120 atoms): 166 to 228 s each on 16 vCPUs (AMD EPYC).", "rev-vdW-DF2 single point on a slab in our DFT code, with a search for lower electronic states, 3 runs (120 to 143 atoms): 59 to 652 s each on 16 vCPUs (AMD EPYC).", "a search for a fragment's poses with the learned potential PET-MAD (123 atoms): 1,533 s on 16 vCPUs (AMD EPYC).", "a search for a step's saddles with the learned potential PET-MAD, 2 runs (123 to 143 atoms): 2,060 to 3,214 s each on 16 vCPUs (AMD EPYC, Intel Xeon).", "a search for a fragment's poses among spectators with the learned potential PET-MAD (143 atoms): 2,875 s on 16 vCPUs (Intel Xeon).", "rev-vdW-DF2 search for a saddle and its ends in our DFT code, with the learned potential PET-MAD choosing the steps, 2 runs (143 atoms): 1,469 to 10,406 s each on 16 vCPUs (AMD EPYC, Intel Xeon).", "r²SCAN+rVV10 single point on a slab in our DFT code, with a search for lower electronic states, 2 runs (120 to 143 atoms): 259 to 487 s each on 16 vCPUs (AMD EPYC, Intel Xeon).", "optB88-vdW single point on a slab in our DFT code, with a search for lower electronic states, 2 runs (120 to 143 atoms): 110 to 165 s each on 16 vCPUs (AMD EPYC, Intel Xeon).", "RPBE single point on a slab in our DFT code, with a search for lower electronic states, 2 runs (120 to 143 atoms): 79 to 662 s each on 16 vCPUs (AMD EPYC, Intel Xeon).", "rev-vdW-DF2 force constants of an adsorbate by finite differences in our DFT code, 4 runs (143 atoms): 1,390 to 4,663 s each on 16 vCPUs (AMD EPYC, Intel Xeon)."]}